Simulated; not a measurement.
{"formula": "Sr3Pd2Sn9", "space_group": "Immm", "property": "electric field gradients and quadrupole couplings", "method": {"name": "r²SCAN", "program": "our DFT code", "known_error": "In our tests on 74 crystals, 83 quadrupole couplings of various elements lay typically 10% from the measured ones, and within 25% four times in five, though small ones can be far off."}, "notes": ["The gradients are for atoms at rest. Vzz is the tensor's principal value of largest size. A coupling is the size of eQVzz/h, for the isotope's tabulated quadrupole moment Q (Stone, IAEA, INDC(NDS)-0833, 2021). A site's number counts its element's sites in the structure's order.", "Spin–orbit coupling is left out, which can move the gradients at and beside Sn. In our tests it moved some heavy elements' by next to nothing, and Bi's in Bi₂Se₃ by over half.", "The gradient at Pd is what is left of large parts that cancel. In our repeats of gradients over 0.3 × 10²¹ V/m² that passed our other checks, our DFT code's and VASP's sizes differed by over a quarter at 3 of 36 sites of Pd and 12 of 55 of Pt.", "The remaining notes are on the crystal's structure and ground state.", "r²SCAN puts grey tin, the reference for Sn, about 0.1 eV per atom too far below white tin, the metal (against the real difference in Mehl et al., arXiv:2010.07168). So a metal's formation energy can be about 0.1 eV too high for each Sn atom, as our fit to measured intermetallics also finds, with a wide scatter. That changes its energy above the hull only where elemental Sn is a competing phase."], "caution": "Some of these results are doubtful; see the notes after them.", "values": {"sites": {"Sr1": {"Vzz_1e21_V_per_m2": 3.35, "asymmetry": 0.45, "isotope": "87Sr", "quadrupole_coupling_size_MHz": 24.7, "highest_NQR_line_MHz": 4.05}, "Sr2": {"Vzz_1e21_V_per_m2": -1.79, "asymmetry": 0.9, "isotope": "87Sr", "quadrupole_coupling_size_MHz": 13.2, "highest_NQR_line_MHz": 2.05}, "Pd": {"Vzz_1e21_V_per_m2": 0.82, "asymmetry": 0.13, "Vzz_axis": "along b", "isotope": "105Pd", "quadrupole_coupling_size_MHz": 13.1, "highest_NQR_line_MHz": 3.92}, "Sn1": {"Vzz_1e21_V_per_m2": 19.2, "asymmetry": 0.69}, "Sn2": {"Vzz_1e21_V_per_m2": -8.18, "asymmetry": 0.27}, "Sn3": {"Vzz_1e21_V_per_m2": -6.43, "asymmetry": 0.63}}}, "structure": {"cell": {"a": 4.575, "b": 12.496, "c": 13.289}, "sites": [["Sr", "2a", 0, 0, 0], ["Sr", "4i", 0, 0, 0.3099], ["Pd", "4h", 0, 0.2004, 0.5], ["Sn", "2d", 0.5, 0, 0.5], ["Sn", "8l", 0, 0.2926, 0.1289], ["Sn", "8l", 0, 0.3636, 0.3543]], "relaxed_in": "r²SCAN", "starting_structure": "a calculated one from the Alexandria database"}, "ground_state": {"method": "r²SCAN", "program": "our DFT code", "energy_above_hull_meV_per_atom": 124, "magnetic_order": "none"}, "notes_on_the_results": {"notes": ["By Löwdin's projections, Pd's d orbitals hold 9.38 electrons, and dxy + dx²−y² − (dxz + dyz)/2 − dz² is −0.06, with z along the axis of Vzz. These counts move charge from anions to cations, so they compare only between sites with like neighbours, and to about 0.03 electron. A positive imbalance makes Vzz more positive, but uneven p orbitals, which aren't counted, often outweigh it.", "At Sr1, Sr2, Sn1, Sn2 and Sn3, a coarser mesh of k-points may change the gradient by up to a quarter, or by 0.04 × 10²¹ V/m² where it is small.", "Where the asymmetry is near 1, Vzz's sign and axis say little."]}, "run_times": {"this_property": ["Our DFT code, r²SCAN single point with electric field gradients, 2 runs (14 atoms): 7 s (288 k-points) and 42 s (576 k-points) on 16 vCPUs.", "Our DFT code, r²SCAN single point (14 atoms, 288 k-points): 20 s on 16 vCPUs (Intel Xeon).", "Together these used 18 vCPU-minutes."]}}